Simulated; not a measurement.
{"formula": "Ba2PtAu6Zn", "space_group": "C2/m", "property": "electric field gradients and quadrupole couplings", "method": {"name": "r²SCAN", "program": "dft", "known_error": "These runs use's own PAW data, which differ from the ground state's."}, "notes": ["The gradients are for atoms at rest. Vzz is the tensor's principal value of largest size. A coupling is the size of eQVzz/h, for the isotope's tabulated quadrupole moment Q (Stone, IAEA, INDC(NDS)-0833, 2021). A site's number counts its element's sites in the structure's order.", "Spin–orbit coupling is left out, which can move the gradients at and beside Pt and Au. In our tests it moved some heavy elements' by next to nothing, and Bi's in Bi₂Se₃ by over half.", "We haven't compared a gradient at Pt with measurement, so the known error doesn't cover it."], "caution": "Some of these results are doubtful; see the notes after them.", "values": {"sites": {"Ba": {"Vzz_1e21_V_per_m2": 5.24, "asymmetry": 0.15, "isotope": "137Ba", "quadrupole_coupling_size_MHz": 29.9, "highest_NQR_line_MHz": 15.0}, "Pt": {"Vzz_1e21_V_per_m2": -20.0, "asymmetry": 0.79}, "Au1": {"Vzz_1e21_V_per_m2": -31.2, "asymmetry": 0.28, "Vzz_axis": "at 33° to its shortest bond (to Zn)", "isotope": "197Au", "quadrupole_coupling_size_MHz": 413, "highest_NQR_line_MHz": 209}, "Au2": {"Vzz_1e21_V_per_m2": -30.4, "asymmetry": 0.18, "Vzz_axis": "at 27° to its shortest bond (to Zn)", "isotope": "197Au", "quadrupole_coupling_size_MHz": 403, "highest_NQR_line_MHz": 202}, "Zn": {"Vzz_1e21_V_per_m2": -7.34, "asymmetry": 0.2, "isotope": "67Zn", "quadrupole_coupling_size_MHz": 21.6, "highest_NQR_line_MHz": 6.44}}}, "structure": {"cell": {"a": 13.024, "b": 5.623, "c": 9.016, "beta": 132.53}, "sites": [["Ba", "4i", 0.2698, 0, 0.8207], ["Pt", "2a", 0, 0, 0], ["Au", "4i", 0.2517, 0, 0.3788], ["Au", "8j", 0.0184, 0.2453, 0.2806], ["Zn", "2d", 0, 0.5, 0.5]], "relaxed_in": "r²SCAN", "starting_structure": "a calculated one from the Alexandria database"}, "ground_state": {"method": "r²SCAN", "program": "dft", "energy_above_hull_meV_per_atom": 97, "magnetic_order": "none"}, "notes_on_the_results": {"notes": ["By Löwdin's projections in the DFT code, Au1's d orbitals hold 9.73 electrons, and dxy + dx²−y² − (dxz + dyz)/2 − dz² is +0.06, with z along the axis of Vzz; Au2's d orbitals hold 9.72 electrons, and dxy + dx²−y² − (dxz + dyz)/2 − dz² is +0.05, with z along the axis of Vzz. These counts move charge from anions to cations, so they compare only between sites with like neighbours, and to about 0.03 electron. A positive imbalance makes Vzz more positive, but uneven p orbitals, which aren't counted, often outweigh it.", "The gradient at Pt is what is left of large parts that cancel.", "The gradient at Au1 and Au2 is less sure than the known error says. Those of linear gold(I) were 11 to 38% too small, and those of square-planar gold(III) up to 1.9 mm/s off, most of all where the measured one is near zero.", "At Ba, Pt and Zn, a coarser mesh of k-points may change the gradient by up to a quarter, or by 0.04 × 10²¹ V/m² where it is small."]}, "run_times": {"this_property": ["r²SCAN single point with electric field gradients (10 atoms, 1,792 k-points): 2.7 min on 16 vCPUs (Intel Xeon).", "r²SCAN single point with electric field gradients on a coarser k-mesh as a check (10 atoms, 768 k-points): 4.0 min on 4 vCPUs (Intel Xeon).", "r²SCAN single point (10 atoms, 360 k-points): 13 s on 16 vCPUs (AMD EPYC).", "Together these used 63 vCPU-minutes."]}}